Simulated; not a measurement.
{"formula": "C12H10N2O7S2Zn2", "space_group": "P-1", "property": "point defect", "of": {"defect": "C vacancy", "site": ["C", "2i", 0.0318, 0.2548, 0.0038]}, "method": {"name": "r²SCAN+rVV10 supercell at one k-point, searched from several starting structures in PBEsol, corrected for its size, and set against HSE06's band edges", "program": "VASP 6.6.1, with our DFT code for the band edges and the permittivity, and pydefect 0.10.1 for the correction"}, "notes": ["Only the nearest neighbours are listed, so longer bonds may be left out.", "The remaining notes are on the crystal's structure and ground state.", "The gap in r²SCAN+rVV10 is typically 20 to 30% too narrow, by our tests."], "caution": "Some of these results are doubtful; see the notes after them.", "structure": {"cell": {"a": 7.886, "b": 9.309, "c": 10.026, "alpha": 82.46, "beta": 82.1, "gamma": 76.29}, "sites": [["N", "2i", 0.1019, 0.0159, 0.2019], ["N", "2i", 0.3464, 0.7691, 0.1546], ["H", "2i", 0.0073, 0.348, 0.9266], ["H", "2i", 0.086, 0.8597, 0.67], ["H", "2i", 0.105, 0.2203, 0.4996], ["H", "2i", 0.157, 0.6447, 0.8389], ["H", "2i", 0.1593, 0.0465, 0.5364], ["H", "2i", 0.2397, 0.2068, 0.766], ["H", "2i", 0.3149, 0.4675, 0.995], ["H", "2i", 0.3611, 0.2695, 0.1883], ["H", "2i", 0.4731, 0.9836, 0.7251], ["H", "2i", 0.4893, 0.564, 0.2221], ["Zn", "2i", 0.1746, 0.8233, 0.3321], ["Zn", "2i", 0.2622, 0.4959, 0.5548], ["C", "2i", 0.0184, 0.8625, 0.7715], ["C", "2i", 0.0318, 0.2548, 0.0038], ["C", "2i", 0.0578, 0.7404, 0.8686], ["C", "2i", 0.1608, 0.1271, 0.9726], ["C", "2i", 0.1908, 0.0097, 0.0766], ["C", "2i", 0.2641, 0.1149, 0.8443], ["C", "2i", 0.3231, 0.8786, 0.0521], ["C", "2i", 0.3922, 0.9914, 0.8218], ["C", "2i", 0.4177, 0.368, 0.9852], ["C", "2i", 0.4247, 0.8701, 0.9248], ["C", "2i", 0.4428, 0.2589, 0.0921], ["C", "2i", 0.4733, 0.649, 0.1369], ["O", "2i", 0.0785, 0.1375, 0.5641], ["O", "2i", 0.0816, 0.4496, 0.6969], ["O", "2i", 0.165, 0.3508, 0.375], ["O", "2i", 0.1747, 0.6037, 0.3865], ["O", "2i", 0.2953, 0.8755, 0.4724], ["O", "2i", 0.3525, 0.6474, 0.6294], ["O", "2i", 0.4497, 0.3188, 0.5748], ["S", "2i", 0.1179, 0.4987, 0.2945], ["S", "2i", 0.4428, 0.763, 0.5435]], "relaxed_in": "r²SCAN+rVV10", "starting_structure": "a measured one from the Crystallography Open Database"}, "values": {"stable_charges": null, "transition_levels": null, "formation_energy_with_fermi_level_at_valence_band_top_eV": null, "formation_energy_with_fermi_level_in_mid_gap_eV": null}, "ground_state": {"method": "r²SCAN+rVV10", "program": "our DFT code", "energy_above_hull_meV_per_atom": 222, "magnetic_order": "none"}, "notes_on_the_results": {"notes": ["Charges from +2 to −2 were calculated, in a supercell of 140 atoms whose images lie 10.7 Å apart. There, at one mean-value k-point, away from Γ, VASP relaxed eleven defect structures with PBEsol, and then, with r²SCAN+rVV10, the best at each charge that the defect held. A relaxation stops, often at its first step in the second functional, once it is predicted to gain under 4 meV more in the first or 8 meV in the second, and that gain is counted. One that runs out of steps may have up to 50 meV left. The size correction (after Kumagai and Oba) uses a static permittivity of 4.4 to 5.7 by axis. Of three sites it is on the one that is lowest at a charge of 0, by 0.11 and 0.29 eV in PBEsol. Its other charges were started only there, and on another site its levels may differ. Of the twelve sites that C has, only three were calculated.", "The band edges are HSE06's, by our DFT code, 3.3 eV apart. Aligned by the mean electrostatic potential, HSE06's valence-band top lies 0.60 eV below r²SCAN+rVV10's, and its conduction-band bottom 0.34 eV above r²SCAN+rVV10's, whose gap is 2.39 eV with the supercell's settings. Unless it is said below, a deep level stays put while those edges move, so its depth changes by that edge's shift.", "The defect's levels aren't settled, since at a charge of +2 and −2 a run didn't finish or didn't settle.", "The study goes on without counting those runs of the defect, so none of the numbers below is settled. That leaves no calculated state at a charge of +2 and −2, though one there may be stable. It may lie far lower, so any formation energy below may be far too high, and any charge beyond those that were calculated is a guess. The states that are counted give no level in the gap.", "At a charge of 0, one H atom nearby moves 1.7 Å, and then has 1 C at 1.10 Å, while one other H atom moves 1.5 Å, and 3 atoms have between them formed 1 C–H bond of 1.10 Å and 1 C–C bond of 1.51 Å.", "Formation energy, not settled: 0.38 eV with the Fermi level in mid-gap (0.38 eV at the valence-band top and 0.38 eV at the conduction-band bottom), with a chemical potential, counted from the element at 0 K, of 0.00 eV for C, in equilibrium with elemental C, solid CO₂ from the Materials Project, solid NH₄HCO₃ from the Materials Project and solid H₂O from the Materials Project. By these energies the crystal can't form from H₂, N₂ and O₂ at 1000 K and 1 bar (−0.71 eV for H, −1.03 eV for N and −1.10 eV for O), so, of the growths that its competing phases allow, the one that needs the least of those gases is taken, whether or not it is the best. These energies put the crystal 222 meV per atom above its competing phases of other formulas, so it is taken as level with them, which narrows the chemical potentials' range or fixes them.", "At a charge of +2 and −2 at least one starting structure didn't settle, or rearranged the whole cell, and is left out.", "The remaining notes are on the crystal's structure and ground state.", "Its volume ends 5% smaller than in the measured structure from which it began. The calculation leaves out thermal and zero-point expansion."], "on_the_method": {"known_error": "This sort of defect wasn't checked systematically, but donors' levels deeper than 0.1 eV were 0.4 eV from measured ones on average, and anion vacancies' 0.6 eV; formation energies were 0.5 eV off for Schottky and Frenkel pairs, nearly all in halides, and a like calculation of neutral oxygen vacancies was 0.8 eV off."}}, "run_times": {"this_property": ["Our DFT code, r²SCAN single point, 2 runs (70 atoms): 11 s (18 k-points) and 22 s (60 k-points) on 16 vCPUs (AMD EPYC).", "Our DFT code, r²SCAN single point with band energies, 3 runs (70 atoms): from 28 s (18 k-points, bands at 59 k-points) to 33 s (18 k-points, bands at 66 k-points) on 16 vCPUs, summing to 92 s.", "Our DFT code, HSE06 single point with band energies (70 atoms, 18 k-points, bands at 4 k-points): 14 min on 32 vCPUs (Intel Xeon).", "Our DFT code, r²SCAN DFPT Γ-point phonons, permittivity and Born charges with their ground state (70 atoms, 24 k-points, further k-points of its own for the field's response): 13 min on 16 vCPUs (Intel Xeon).", "pydefect, finite-size charge corrections, 5 runs: 2 to 4 s each on 4 vCPUs (AMD EPYC), summing to 15 s.", "Its runs, timed or not, include those on the perfect crystal, and any on an element, but not those behind its hull of competing phases."]}}